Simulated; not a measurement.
{"formula": "C18H24O2", "space_group": "P-1", "property": "band gap under pressure", "method": {"name": "r²SCAN+rVV10, from cells of slightly less and more volume with the shape and atoms relaxed, at 0 K", "program": "dft", "known_error": "In our tests of r²SCAN on nine mostly stiff crystals without moments, the gap's dE/d ln V was on average 1.0 eV from the measured one and its dE/dP 7 meV per GPa, though a soft crystal's error per GPa can be many times that."}, "notes": ["Its molecules, chains or layers are only weakly bound to one another, so the modulus, and any slope per GPa, is rough.", "The remaining notes are on the crystal's structure and ground state.", "In a crystal of molecules, the gap in r²SCAN+rVV10 was typically 35 to 45% narrower than by G₀W₀ in our tests."], "caution": "Some of these results are doubtful; see the notes after them.", "structure": {"cell": {"a": 6.794, "b": 7.845, "c": 8.055, "alpha": 70.3, "beta": 66.03, "gamma": 66.89}, "sites": [["C", "2i", 0.0447, 0.2967, 0.2579], ["C", "2i", 0.0544, 0.9897, 0.5634], ["C", "2i", 0.0573, 0.8345, 0.7168], ["C", "2i", 0.1531, 0.2805, 0.3811], ["C", "2i", 0.1591, 0.1291, 0.5312], ["C", "2i", 0.3294, 0.7254, 0.0756], ["C", "2i", 0.3616, 0.2396, 0.6324], ["C", "2i", 0.4384, 0.6689, 0.2259], ["C", "2i", 0.4549, 0.1853, 0.79], ["H", "2i", 0.0436, 0.4159, 0.1399], ["H", "2i", 0.1391, 0.8219, 0.8126], ["H", "2i", 0.194, 0.8593, 0.0857], ["H", "2i", 0.2317, 0.3865, 0.3566], ["H", "2i", 0.234, 0.3789, 0.6312], ["H", "2i", 0.2574, 0.6179, 0.0869], ["H", "2i", 0.3115, 0.6519, 0.3634], ["H", "2i", 0.3194, 0.1731, 0.9226], ["H", "2i", 0.4523, 0.7441, 0.9368], ["H", "2i", 0.4194, 0.9545, 0.2115], ["H", "2i", 0.4328, 0.4697, 0.7812], ["H", "2i", 0.4958, 0.2455, 0.498], ["O", "2i", 0.26, 0.1002, 0.6562]], "relaxed_in": "r²SCAN+rVV10", "starting_structure": "a measured one from the Crystallography Open Database"}, "values": {"gap_slope_with_pressure_meV_per_GPa": -86.8, "gap_slope_with_log_volume_eV": 1.02, "least_direct_gap_slope_with_log_volume_eV": 0.85, "hydrostatic_bulk_modulus_GPa": 11.7}, "ground_state": {"method": "r²SCAN+rVV10", "program": "dft", "energy_above_hull_meV_per_atom": 119, "band_gap_eV": 2.95, "magnetic_order": "none"}, "notes_on_the_results": {"notes": ["With 2% less and more volume (steps of 0.02 in ln V), and the shape and atoms relaxed, the pressure changes by +0.25 and −0.22 GPa, which is a bulk modulus of 11.7 GPa. Each 1% of volume changes a by 0.17%, b by 0.27% and c by 0.26%, and the angles too.", "The r²SCAN+rVV10 gap changes by −21 meV when squeezed and by +20 meV when stretched, so dE/d ln V is 1.02 eV and dE/dP is −86.8 meV per GPa.", "The least direct gap changes by −17 meV when squeezed and by +17 meV when stretched, so its dE/d ln V is 0.85 eV and its dE/dP is −72.8 meV per GPa.", "A slope of under 1 eV in the volume is within the method's error, so even its sign is unsure.", "The remaining notes are on the crystal's structure and ground state.", "Its volume ends 7% smaller than in the measured structure from which it began. The calculation leaves out thermal and zero-point expansion."]}, "run_times": {"this_property": ["r²SCAN+rVV10 relaxation in a fixed cell, 11 runs (44 atoms, 120 k-points): from 11 s (2 steps) to 2.0 min (7 steps) on 16 vCPUs, summing to 7.1 min.", "r²SCAN+rVV10 single point with band energies, 3 runs (44 atoms, 36 k-points, bands at 75 k-points): 7 to 11 s each on 16 vCPUs (AMD EPYC), summing to 25 s.", "Together these used 2.0 vCPU-hours."]}}